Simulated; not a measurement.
{"formula": "C7H12N2O3", "space_group": "P-1", "property": "Bader charges", "method": {"name": "r²SCAN+rVV10, with Bader's analysis of the density", "program": "our DFT code", "known_error": "In our tests on over 100 crystals, our DFT code's and VASP's mean charges of an element differed by 0.01 e in the median, and by about 0.3 e at most, in perchlorates, where our DFT code's match a calculation with all the electrons."}, "notes": ["Sites are numbered by element in the order of the structure's list, and are given only where an element's atoms differ by 0.05 e or more.", "A Bader charge is not an oxidation state: in a salt it's usually smaller, and in an alloy it also counts how the atoms share the space.", "Our own script averages the atoms' charges, and gives any maximum of the density on a bond between two like atoms of a non-metal or metalloid to those atoms.", "The remaining notes are on the crystal's structure and ground state.", "In a crystal of molecules, the gap in r²SCAN+rVV10 was typically 35 to 45% narrower than by G₀W₀ in our tests."], "values": {"mean_charges_e": {"C": 0.68, "H": 0.15, "O": -1.28, "N": -1.34}, "charges_of_unlike_sites_e": {"C1": 2.33, "C2": -0.01, "C3": 1.04, "C4": 0.34, "C5": 0.29, "C6": 0.37, "C7": 0.37, "H1": 0.02, "H2": 0.06, "H3": 0.01, "H4": 0.65, "H5": 0.26, "H6": 0.1, "H7": 0.2, "H8": 0.17, "H9": 0.09, "H10": 0.07, "H11": 0.06, "H12": 0.11, "O1": -1.3, "O2": -1.3, "O3": -1.25}, "mean_basin_volumes_Å3": {"C": 8.6, "H": 5.3, "O": 16.8, "N": 11.2}}, "structure": {"cell": {"a": 7.291, "b": 7.511, "c": 7.874, "alpha": 89.56, "beta": 100.15, "gamma": 110.52}, "sites": [["C", "2i", 0.0779, 0.2235, 0.3628], ["C", "2i", 0.0831, 0.8016, 0.177], ["C", "2i", 0.2771, 0.696, 0.932], ["C", "2i", 0.2972, 0.8159, 0.2323], ["C", "2i", 0.3467, 0.5826, 0.6647], ["C", "2i", 0.4079, 0.2692, 0.0617], ["C", "2i", 0.4218, 0.2006, 0.9066], ["H", "2i", -0.0107, 0.6596, 0.1213], ["H", "2i", 0.0287, 0.8287, 0.2908], ["H", "2i", 0.0694, 0.9057, 0.0826], ["H", "2i", 0.1643, 0.0501, 0.5129], ["H", "2i", 0.1198, 0.6658, 0.881], ["H", "2i", 0.208, 0.5998, 0.6052], ["H", "2i", 0.2852, 0.2829, 0.1136], ["H", "2i", 0.3095, 0.1306, 0.7956], ["H", "2i", 0.3071, 0.7117, 0.3273], ["H", "2i", 0.3283, 0.4325, 0.6674], ["H", "2i", 0.3917, 0.9581, 0.2878], ["H", "2i", 0.4655, 0.655, 0.5947], ["O", "2i", 0.1003, 0.873, 0.6235], ["O", "2i", 0.1307, 0.3657, 0.2748], ["O", "2i", 0.225, 0.1685, 0.45], ["N", "2i", 0.3807, 0.775, 0.0869], ["N", "2i", 0.4031, 0.6685, 0.8403]], "relaxed_in": "r²SCAN+rVV10", "starting_structure": "a measured one from the Crystallography Open Database"}, "ground_state": {"method": "r²SCAN+rVV10", "program": "our DFT code", "energy_above_hull_meV_per_atom": 149, "magnetic_order": "none"}, "notes_on_the_results": {"notes": ["The remaining notes are on the crystal's structure and ground state.", "Its volume ends 7% smaller than in the measured structure from which it began. The calculation leaves out thermal and zero-point expansion."]}, "run_times": {"this_property": ["Our DFT code, r²SCAN+rVV10 single point with Bader charges (48 atoms, 120 k-points): 22 s on 16 vCPUs (AMD EPYC)."]}}